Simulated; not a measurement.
{"material": "amorphous Nb₆₆Ti₂₁Ta₁₃ oxide", "nominal_atomic_percent": {"Nb": 19.44, "O": 70.54, "Ta": 3.83, "Ti": 6.19}, "how_its_cells_were_made": "The learned potential PET-MAD-S 1.6 cooled 6 melts of about 101 atoms (starting temperature 3300 to 3700 K) at 74 to 81 K/ps, with its pressure corrected to DFT's, to 45% of their starting temperature, and then to 300 K in a few ps. VASP, in r²SCAN+rVV10 without spin, then relaxed each glass's atoms and volume at 0 K. Springs kept the hot anions from pairing. So fast a quench leaves more disorder than a real glass has, and the composition may really crystallise or unmix.", "cell": "Number 5 of 6. One cell's values scatter about the glass's.", "atoms_in_the_cell": {"Nb": 20, "O": 72, "Ta": 4, "Ti": 6}, "structure": {"method": "A learned potential's quench, last relaxed in r²SCAN+rVV10 by our DFT code.", "cubic_cell_side_angstrom": 11.354, "positions_angstrom": {"Nb": [[7.47, 8.19, 5.67], [0.81, 11.26, 2.31], [4.68, 3.94, 10.03], [5.04, 10.89, 6.69], [9.53, 7.78, 11.17], [0.07, 4.19, 5.68], [2.45, 1.42, 5.08], [9.2, 4.31, 3.37], [9.29, 4.1, 0.05], [0.7, 7.09, 8.51], [1.88, 9.08, 4.76], [3.26, 6.02, 5.64], [6.4, 1.59, 11.11], [0.77, 3.61, 1.91], [10.39, 1.7, 8.12], [1.23, 3.98, 9.87], [10.01, 10.69, 5.26], [6.93, 9.65, 0.23], [5.2, 2.23, 2.99], [4.45, 7.4, 11.2]], "O": [[1.95, 7.27, 4.62], [3.06, 8.68, 11.06], [10.54, 0.49, 9.57], [6.13, 2.06, 4.53], [3.04, 7.04, 1.49], [8.46, 1.92, 7.67], [6.92, 3.62, 6.81], [3.43, 2.43, 3.92], [4.16, 6.14, 3.94], [6.27, 0.79, 6.94], [8.91, 5.94, 11.32], [10.59, 2.51, 0.59], [10.66, 4.79, 1.7], [6.14, 8.18, 10.7], [0.24, 9.47, 5.58], [1.86, 4.75, 5.73], [3.15, 3.78, 9.09], [1.15, 9.22, 2.78], [4.46, 4.54, 6.08], [3.23, 9.31, 6.11], [10.84, 11.12, 1.03], [5.54, 6.53, 1.57], [2.25, 6.89, 7.11], [1.72, 3.4, 0.19], [3.59, 9.19, 3.4], [4.5, 9.9, 8.25], [8.6, 9.55, 10.78], [10.67, 0.39, 6.84], [8.49, 3.6, 1.78], [5.48, 10.57, 4.86], [11.16, 5.88, 7.26], [6.53, 9.22, 6.75], [8.53, 0.58, 5.36], [1.1, 1.77, 2.49], [4.24, 5.38, 11.18], [1.01, 2.34, 5.67], [11.09, 3.66, 3.82], [3.55, 0.76, 6.45], [4.59, 0.37, 2.64], [0.68, 2.59, 8.76], [8.51, 5.15, 8.3], [10.66, 11.27, 3.69], [4.66, 2.57, 11.3], [8.1, 5.89, 3.25], [4.98, 3.99, 2.43], [1.6, 5.94, 9.59], [6.08, 2.36, 9.27], [10.39, 3.38, 6.94], [6.48, 8.24, 3.88], [9.35, 2.9, 9.65], [10.51, 7.6, 9.47], [9.9, 5.39, 5.15], [5.92, 11.14, 10.87], [6.96, 10.34, 2.04], [6.47, 1.84, 1.62], [4.21, 7.21, 9.3], [1.93, 11.2, 4.2], [4.84, 9.09, 1.34], [9.04, 7.76, 6.86], [8.44, 3.17, 4.56], [10.94, 4.62, 10.37], [5.9, 4.87, 8.74], [7.4, 3.72, 10.76], [10.86, 8.01, 0.86], [8.22, 0.98, 11.24], [7.26, 6.24, 6.03], [1.79, 8.68, 8.63], [2.29, 10.81, 1.21], [7.94, 8.02, 1.28], [4.68, 6.96, 6.71], [8.81, 9.3, 4.85], [2.2, 4.62, 2.47]], "Ta": [[2.76, 8.97, 1.62], [7.68, 3.47, 8.72], [5.35, 10.08, 3.06], [3.53, 8.28, 7.91]], "Ti": [[5.88, 5.22, 6.9], [7.01, 7.08, 2.48], [10.01, 0.94, 11.24], [7.5, 1.97, 5.84], [9.25, 6.02, 6.85], [3.93, 5.51, 2.3]]}}, "density": {"method": "The volume that VASP's r²SCAN+rVV10 gave after the learned potential's quench.", "known_error": "It was 4% from the measured density (root mean square) in 45 oxide glasses and dense films.", "g_per_cm3": 4.56}, "thermal_conductivity": {"method": "Calculated by the harmonic theory of Allen and Feldman, in r²SCAN+rVV10 without spin, by our plane-wave PAW DFT code. That relaxed the cell's atoms again at its volume, to 0.003 eV/Å, and found its force constants by perturbation theory, at 500 eV and Γ. They were interpolated to 4×4×4 wavevectors, with the long-ranged forces of the Born charges. A mode's diffusivity sums its couplings to the others by the heat flux, and we gave that sum's delta function a Gaussian's standard deviation of 1.1 meV, which is four spacings of the lower half of the modes. The modes have Bose–Einstein statistics, and the structure is frozen at every temperature. Anharmonicity, the long free paths of sound waves, any electrons' heat and a film's interfaces are left out.", "known_error": "It usually reads low, and it failed its check on films. For about 55 bulk oxide glasses at room temperature, it gave a median 0.8 of the measured value, and 0.65 to 1.1 for eight in ten. About a quarter of those were measured as diffusivities, which we multiplied by our own heat capacities. For 19 oxide and nitride films the median was 0.8 too, but that range was 0.5 to 1.6, and it predicted the changes between one laboratory's films no better than assuming none. In–Zn and In–Ga–Zn oxides read 0.45 to 0.75, and no oxide of Hf or Zr could be checked. Other temperatures are nearly unchecked, and the cold values can be much lower still, as Si₃N₄'s was at 100 K.", "cautions": ["Some of these results are doubtful; see the notes after them."], "at_300_k_w_per_m_k": 0.73, "along_x_y_and_z_at_300_k_w_per_m_k": [0.755, 0.744, 0.692], "by_temperature_w_per_m_k": {"100 K": 0.381, "150 K": 0.515, "200 K": 0.611, "250 K": 0.68, "300 K": 0.73, "400 K": 0.796, "500 K": 0.834, "600 K": 0.857}, "notes_on_the_results": {"cautions": ["In this cell, some interpolated modes away from Γ are imaginary, and are left out."]}}, "dielectric_response": {"method": "Perturbation theory in r²SCAN+rVV10 by our DFT code, on a shifted 2×2×2 mesh, with the ions' part from the harmonic modes at Γ. One soft mode can dominate that part in a cell.", "known_error": "These weren't themselves checked against measurements. In 356 oxide cells both constants were a median 2% above those of a method in VASP, whose static constant erred by about 25% against measured oxides. That one was 1.6 to 1.8 times too high for five of nine films with much La or Zr, and only 0.4 to 0.6 of the four highest measured constants, those of Nb₂O₅, SrTa₂O₆, LaLuO₃ and a bismuth borate.", "electronic_dielectric_constant": 4.5, "static_dielectric_constant": 22.5, "mean_born_charges_e": {"Nb": 6.21, "O": -2.5, "Ta": 5.96, "Ti": 5.38}}, "run_times": ["r²SCAN+rVV10 relaxation, perturbation theory with a field and Allen–Feldman sums in our DFT code (102 atoms): 645 s on 16 vCPUs (AMD EPYC)."]}